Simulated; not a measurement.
{"formula": "KPt2Se3", "space_group": "R-3m", "property": "infrared spectrum", "method": {"name": "r²SCAN+rVV10, from the harmonic vibrations at Γ and the Born charges, with the response to a field in r²SCAN", "program": "dft", "known_error": "In our tests of r²SCAN on 200 measured infrared and Raman lines of 41 crystals, half of the frequencies were within 1.6% and nine in ten within 7%, soft ones worst, but no intensity was compared with a measurement."}, "notes": ["By symmetry, the optical modes are 3A1g + 4Eg, seen in Raman spectra alone; 5A2u + 7Eu, seen in infrared spectra alone; and 2A1u + A2g, seen in neither.", "Only a few kinds of bond are examined in naming a mode's motion, so it may also stretch others.", "The lines are at their harmonic, transverse frequencies. Stability away from Γ wasn't calculated. Intensities are areas, averaged over directions and for a mole of the formula as it's written. A relative one has the largest as 100, and is null where symmetry forbids the line. Brackets give the direction of the field that is absorbed. Only the main shares of the kinetic energy are given.", "The values leave out spin–orbit coupling.", "The remaining notes are on the crystal's structure and ground state.", "With spin–orbit coupling a gap in r²SCAN+rVV10 is usually too narrow, so it needn't be nearer the real one than the gap without."], "caution": "The crystal's structure or ground state is in some doubt; see the notes after the results.", "structure": {"cell": {"a": 7.38, "c": 18.988}, "sites": [["K", "6c", 0, 0, 0.2008], ["Pt", "3a", 0, 0, 0], ["Pt", "9e", 0.5, 0, 0], ["Se", "18h", 0.1626, 0.8374, 0.6003]], "relaxed_in": "r²SCAN+rVV10", "starting_structure": "a calculated one from the Materials Project"}, "values": {"infrared_active_lines": 12, "strongest_line_cm-1": 228, "its_intensity_km_per_mol": 115, "total_intensity_km_per_mol": 293, "highest_polar_longitudinal_frequency_cm-1": 232, "lines": [{"frequency_cm-1": 53, "symmetry": "Eu (⊥ c)", "relative_intensity": 13, "raman_active": false, "kinetic_energy": "Pt 45%, K 38%, Se 18%"}, {"frequency_cm-1": 81, "symmetry": "A2u (∥ c)", "relative_intensity": 3, "raman_active": false, "kinetic_energy": "Pt 65%, Se 28%"}, {"frequency_cm-1": 88, "symmetry": "Eu (⊥ c)", "relative_intensity": 7, "raman_active": false, "kinetic_energy": "Pt 55%, Se 25%, K 20%"}, {"frequency_cm-1": 92, "symmetry": "Eg", "relative_intensity": null, "raman_active": true, "kinetic_energy": "K 98%"}, {"frequency_cm-1": 97, "symmetry": "A1u", "relative_intensity": null, "raman_active": false, "kinetic_energy": "Pt 63%, Se 37%"}, {"frequency_cm-1": 99, "symmetry": "Eu (⊥ c)", "relative_intensity": 41, "raman_active": false, "kinetic_energy": "Pt 63%, K 36%"}, {"frequency_cm-1": 121, "symmetry": "A2u (∥ c)", "relative_intensity": 1, "raman_active": false, "kinetic_energy": "Pt 79%"}, {"frequency_cm-1": 130, "symmetry": "A1g", "relative_intensity": null, "raman_active": true, "kinetic_energy": "K 95%"}, {"frequency_cm-1": 142, "symmetry": "A2u (∥ c)", "relative_intensity": 58, "raman_active": false, "kinetic_energy": "K 77%, Pt 23%"}, {"frequency_cm-1": 157, "symmetry": "Eu (⊥ c)", "relative_intensity": 0, "raman_active": false, "kinetic_energy": "Pt 54%, Se 46%"}, {"frequency_cm-1": 167, "symmetry": "Eg", "relative_intensity": null, "raman_active": true, "kinetic_energy": "Se 100%"}, {"frequency_cm-1": 181, "symmetry": "A2g", "relative_intensity": null, "raman_active": false, "kinetic_energy": "Se 100%", "motion": "stretches Pt–Se"}, {"frequency_cm-1": 183, "symmetry": "Eg", "relative_intensity": null, "raman_active": true, "kinetic_energy": "Se 99%", "motion": "stretches Pt–Se"}, {"frequency_cm-1": 202, "symmetry": "A1g", "relative_intensity": null, "raman_active": true, "kinetic_energy": "Se 97%"}, {"frequency_cm-1": 204, "symmetry": "Eu (⊥ c)", "relative_intensity": 2, "raman_active": false, "kinetic_energy": "Se 50%, Pt 50%", "motion": "stretches Pt–Se"}, {"frequency_cm-1": 212, "symmetry": "A1g", "relative_intensity": null, "raman_active": true, "kinetic_energy": "Se 98%", "motion": "stretches Pt–Se"}, {"frequency_cm-1": 213, "symmetry": "Eg", "relative_intensity": null, "raman_active": true, "kinetic_energy": "Se 100%", "motion": "stretches Pt–Se"}, {"frequency_cm-1": 218, "symmetry": "A2u (∥ c)", "relative_intensity": 3, "raman_active": false, "kinetic_energy": "Se 58%, Pt 42%", "motion": "stretches Pt–Se"}, {"frequency_cm-1": 221, "symmetry": "A1u", "relative_intensity": null, "raman_active": false, "kinetic_energy": "Se 63%, Pt 37%", "motion": "stretches Pt–Se"}, {"frequency_cm-1": 224, "symmetry": "A2u (∥ c)", "relative_intensity": 3, "raman_active": false, "kinetic_energy": "Se 67%, Pt 33%", "motion": "stretches Pt–Se"}, {"frequency_cm-1": 226, "symmetry": "Eu (⊥ c)", "relative_intensity": 23, "raman_active": false, "kinetic_energy": "Se 64%, Pt 36%", "motion": "stretches Pt–Se"}, {"frequency_cm-1": 228, "symmetry": "Eu (⊥ c)", "relative_intensity": 100, "raman_active": false, "kinetic_energy": "Se 60%, Pt 40%", "motion": "stretches Pt–Se"}]}, "ground_state": {"method": "r²SCAN+rVV10", "program": "dft", "energy_above_hull_meV_per_atom": 0, "magnetic_order": "none"}, "notes_on_the_results": {"notes": ["The Born charges, as means over directions and each element's atoms, are 1.32 for K, 0.62 for Pt and −0.85 for Se. A line's dipole needn't follow from the mean Born charges, since their principal values run from 1.14 to 1.66 for K, from −1.10 to 2.69 for Pt and from −1.32 to −0.38 for Se.", "The remaining notes are on the crystal's structure and ground state.", "At its size, the gap in r²SCAN+rVV10 is typically 20 to 40% too narrow, by our tests, and can be under half the real one."]}, "run_times": {"this_property": ["r²SCAN+rVV10 finite-difference Γ-point phonons with their ground state (12 atoms, 108 k-points): 1.7 min on 16 vCPUs (Intel Xeon).", "r²SCAN DFPT permittivity and Born charges with their ground state (12 atoms, 108 k-points, further k-points of its own for the field's response): 56 s on 16 vCPUs (AMD EPYC).", "Together these used 43 vCPU-minutes."]}}